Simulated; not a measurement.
{"material": "amorphous Nb₅₄Ta₄₆ oxide", "family": "optical oxide films and glasses", "design": {"base": "Nb", "second": "Ta", "second_percent": 46, "third": null, "third_percent": 0, "fourth": null, "fourth_percent": 0}, "nominal_atomic_percent": {"Nb": 15.43, "O": 71.43, "Ta": 13.14}, "method": "The learned potential PET-MAD-S 1.6 cooled 6 melts of about 98 atoms (starting temperature 4100 to 4500 K) at 90 to 99 K/ps, with its pressure corrected to DFT's, to 45% of their starting temperature, and then to 300 K in a few ps. r²SCAN+rVV10 then relaxed each glass's atoms and volume at 0 K. Springs kept the hot anions from pairing. So fast a quench leaves more disorder than a real glass has, and the composition may really crystallise or unmix. VASP then calculated the cells in r²SCAN+rVV10 at one k-point, without spin. A cell counts as relaxed if no force is over 0.15 eV/Å. A learned potential proposes how the ions follow a strain or a field, and directions in which it slides are pinned. That can leave one cell's modulus a fifth too high. The moduli are Voigt's averages, an upper bound. Neighbours are counted within 1.32 times the cation's usual distance to its three nearest anions, and their means are over the cations. The mean bond length averages each kind of bond's median. The formation energy is from the elements' crystals and molecules, whose runs had their own cutoff and k-meshes, with no correction. The electrons' responses are plain r²SCAN's. The spectrum is of independent electrons on a finer mesh, with the empty bands raised by HSE06's shift. Tauc's line is fitted where α is 30,000 to 200,000 per cm, and no gap is given where it ends well below the cells' lowest transitions. The index is at 633 nm, from ε∞ in a finite field, with that spectrum's dispersion.", "check_against_measurements": {"summary": "Against measurements on dense films and bulk glasses of oxides and oxynitrides, this method's mean error, and its root-mean-square error in a change, were: density 1% low and 5% (45 cases); Young's modulus 18% low and 21% (29 cases); index 1% high and 3% (34 cases); dielectric constant κ 3% low and 37% (76 cases); Tauc gap 13% low and 23% (31 cases, and 1 with no value). Over amorphous materials of all sorts, they were 1% high and 2% for 50 bond lengths, and 1% high and 13% for 53 coordination numbers. No formation energy or thermal conductivity was compared.", "properties": {"density": {"bar": "met", "least_change_taken_as_resolved": "12%"}, "Young's modulus": {"bar": "missed, with an error in a change of 21% (23% among films), against a bar of 11% and 64% for predicting no change", "least_change_taken_as_resolved": "26%"}, "refractive index": {"bar": "missed, with an error in a change of 4.1% among films, against a bar of 3.5% and 19% for predicting no change", "least_change_taken_as_resolved": "7%"}, "dielectric constant κ": {"bar": "missed, with an error in a change of 37% (45% among films), against a bar of 15% and 90% for predicting no change", "least_change_taken_as_resolved": "57%"}, "Tauc gap": {"bar": "missed, with an error in a change of 23%, against a bar of 9% and 39% for predicting no change", "least_change_taken_as_resolved": "26%"}, "mean bond length": {"bar": "missed, with an error in a change of 2.7% among films, against a bar of 2% and 22% for predicting no change", "least_change_taken_as_resolved": "4%"}, "mean coordination number": {"bar": "missed, with an error in a change of 13% (15% among films), against a bar of 10% and 69% for predicting no change", "least_change_taken_as_resolved": "17%"}}}, "density_g_per_cm3": {"mean": 5.726, "standard_error": 0.132, "cells": 6}, "youngs_modulus_gpa": {"mean": 80.994, "standard_error": 4.367, "cells": 6}, "refractive_index": {"mean": 2.121, "standard_error": 0.031, "cells": 4}, "static_dielectric_constant": {"mean": 21.845, "standard_error": 2.147, "cells": 4}, "tauc_gap_ev": {"mean": 4.167, "standard_error": 0.068, "cells": 4}, "mean_coordination": {"mean": 5.661, "standard_error": 0.052, "cells": 6}, "mean_bond_length_angstrom": {"mean": 1.958, "standard_error": 0.004, "cells": 6}, "formation_energy_ev_per_atom": {"mean": -2.923, "standard_error": 0.007, "cells": 6}, "reuss_lower_bound_on_youngs_modulus_gpa": 72.713, "neighbours": {"Nb": {"O": {"number": 5.659, "median_distance_angstrom": 1.957}}, "O": {"Nb": {"number": 1.226, "median_distance_angstrom": 1.957}, "Ta": {"number": 1.038, "median_distance_angstrom": 1.959}}, "Ta": {"O": {"number": 5.662, "median_distance_angstrom": 1.959}}}, "spectrum": {"note": "Near and below the gap it includes the defect states that so fast a quench leaves.", "photon_energy_ev": [3.2, 3.7, 4.2, 4.7, 5.2, 5.7, 6.2, 6.7, 7.2], "epsilon_2": [0.0, 0.0, 0.021, 0.834, 2.735, 4.929, 5.631, 5.564, 5.031]}, "notes_on_the_results": {"remarks": ["HSE06's highest filled and lowest empty levels at Γ, which may be a defect's, lie 4.32, 4.23, 4.33, 4.29 eV apart in the cells. It puts the six levels on each side of the gap 1.05 eV further apart, on average, than r²SCAN does.", "Tauc's line is fitted to the cells' mean r²SCAN spectrum of independent electrons, raised by that much, where α is 30,000 to 200,000 cm⁻¹. α first reaches 10,000 cm⁻¹ at 4.35 eV and 100,000 cm⁻¹ at 4.85 eV.", "The cells' own indices are 2.054, 2.178, 2.081, 2.170, and those cells' mean density is 5.613 g/cm³."]}, "run_times": ["melt and quench on the learned potential PET-MAD-S 1.6 (with VASP's single points, to correct its pressure), 6 runs (98 atoms): 6,419 to 8,596 s each on 4 vCPUs (AMD EPYC).", "r²SCAN+rVV10 relaxation in VASP, 6 runs (98 atoms): 441 to 1,581 s each on 16 vCPUs (AMD EPYC).", "r²SCAN response to a field in VASP, 4 runs (98 atoms): 1,328 to 3,802 s each on 16 vCPUs (AMD EPYC, Intel Xeon).", "r²SCAN response to a field in VASP (again, by damped steps, as the Born charges had missed their sum rule), 2 runs (98 atoms): 6,136 to 6,689 s each on 16 vCPUs (AMD EPYC).", "r²SCAN+rVV10 force constants in VASP, 4 runs (98 atoms): 572 to 1,196 s each on 16 vCPUs (AMD EPYC, Intel Xeon).", "r²SCAN+rVV10 elastic constants in VASP, 6 runs (98 atoms): 820 to 1,947 s each on 16 vCPUs (AMD EPYC, Intel Xeon).", "HSE06 levels in VASP, 4 runs (98 atoms): 222 to 351 s each on 16 vCPUs (AMD EPYC, Intel Xeon).", "r²SCAN optical spectrum in VASP, 4 runs (98 atoms): 706 to 1,105 s each on 16 vCPUs (AMD EPYC, Intel Xeon)."]}